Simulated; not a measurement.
{"series": "Loss of NH2 from MMe(NH2) as a radical, in the gas", "what_changes": "the central atom, M", "about": "These values are gathered from the members' own records, and the series may have further members that aren't given here. A pair of members is compared in the methods that have both. The methods disagree on it if two put it in opposite orders, each by more than any stated margin, and it's otherwise too close to tell if one is within that margin. Signs are counted likewise. A percentage is null where the mean size is within the margin. Agreement between methods doesn't show that they're right.", "quantities": [{"quantity": "the reaction's enthalpy at 298 K, in kJ/mol", "methods_and_checks": ["Single points, in Gaussian bases, on PBE0-D3(BJ) structures, with shared vibrational and spin–orbit terms. CCSD(T) is in a triple-zeta basis, with MP2's correction to quadruple zeta. A member may never have been made. The check that follows covers only the members that are marked as within it. On 36 measured main-group bond enthalpies (nearly all to H, halogens or alkyls, and none of them to Ga or In), ωB97M-V is off by a mean of 10 kJ/mol (3.1%), and passes the marks that were set beforehand."], "members": [{"member": "SeMe(NH2)", "ωB97M-V": 237.5, "PBE0-D3(BJ)": 236.6, "r²SCAN-D4": 225.6, "ωB97M(2)": 246.2, "CCSD(T)": 237.2}, {"member": "TeMe(NH2)", "note": "TeMe has a degenerate ground state, whose spin–orbit lowering (about 22 kJ/mol to first order) is treated only roughly, and may be missed in part or wholly. Every method shares that error.", "ωB97M-V": 215.1, "PBE0-D3(BJ)": 213.9, "r²SCAN-D4": 203.6, "ωB97M(2)": 223.8, "CCSD(T)": 216.4}], "agreement": {"margin": 4.0, "all methods": {"on_each_member's_sign": {"agree": 2, "disagree": 0}, "on_each_pair's_order": {"agree": 1, "disagree": 0}}, "PBE0-D3(BJ) against ωB97M-V": {"on_each_member's_sign": {"agree": 2, "disagree": 0}, "on_each_pair's_order": {"agree": 1, "disagree": 0}, "mean_difference": -1.05, "mean_absolute_difference_as_percent_of_the_mean_size": 0.5, "mean_absolute_difference_in_changes_between_members_as_percent_of_their_mean_size": 1.3}, "r²SCAN-D4 against ωB97M-V": {"on_each_member's_sign": {"agree": 2, "disagree": 0}, "on_each_pair's_order": {"agree": 1, "disagree": 0}, "mean_difference": -11.7, "mean_absolute_difference_as_percent_of_the_mean_size": 5.2, "mean_absolute_difference_in_changes_between_members_as_percent_of_their_mean_size": 1.8}, "ωB97M(2) against ωB97M-V": {"on_each_member's_sign": {"agree": 2, "disagree": 0}, "on_each_pair's_order": {"agree": 1, "disagree": 0}, "mean_difference": 8.7, "mean_absolute_difference_as_percent_of_the_mean_size": 3.8, "mean_absolute_difference_in_changes_between_members_as_percent_of_their_mean_size": 0.0}, "CCSD(T) against ωB97M-V": {"on_each_member's_sign": {"agree": 2, "disagree": 0}, "on_each_pair's_order": {"agree": 1, "disagree": 0}, "mean_difference": 0.5, "mean_absolute_difference_as_percent_of_the_mean_size": 0.4, "mean_absolute_difference_in_changes_between_members_as_percent_of_their_mean_size": 7.1}}}, {"quantity": "the length of the bond that breaks, in Å", "methods_and_checks": ["Relaxed in PBE0-D3(BJ), in the DFT code. On 33 measured gas-phase bond lengths, PBE0-D3(BJ) is off by a mean of 0.009 Å (0.5%), and passes the marks that were set beforehand."], "members": [{"member": "SeMe(NH2)", "PBE0-D3(BJ)": 1.855}, {"member": "TeMe(NH2)", "PBE0-D3(BJ)": 2.029}]}]}